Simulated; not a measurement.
{"formula": "LiHoSn", "space_group": "P6_3mc", "property": "optical response and colour of a metal", "method": {"name": "r²SCAN", "program": "our DFT code", "known_error": "In our tests on 21 metals, its reflectance near 633 nm missed the measured one by 4 percentage points in the median, but by 19 to 28 in copper, TiN and AuAl₂, and in an earlier test by 38 in VN."}, "notes": ["The spectrum is that of independent particles, without local fields or spin–orbit coupling. The free electrons' damping isn't calculated, but taken as 0.1 eV. The transitions between bands are smeared by 0.1 eV, and their lifetimes, which would smooth peaks and dips, are left out.", "A reflectance is a flat surface's at normal incidence, and the colour is that of its mirror reflection in daylight. They and ε are means over polarisations. The film is free-standing and has that mean ε, and the sunlight is AM1.5G. The sphere is far smaller than the wavelength, and a value for a range is a mean over photon energy.", "The 4f electrons of Ho are held in the core, so every transition from or to them is missing.", "The lowest plasmon is taken as the first energy at which ε₁ rises through zero with an ε₂ under 2, or under 5 if that zero is sharp. The strongest peak of energy loss can lie far higher. Over 8 eV ε₁ often grazes zero, so the plasmon can be many eV wide, and another zero could have counted. Its energy hasn't been tested against measurement.", "The remaining notes are on the crystal's structure and ground state.", "Ho is calculated as trivalent, with its 4f electrons held in the core, so their moment and levels are left out. Its PAW file is pslibrary's, regenerated with an added f projector that was set by agreement with VASP.", "The ground state's values with spin–orbit coupling are our DFT code's without it, plus the changes that VASP finds in r²SCAN, since our DFT code can't add it with our PAW files that hold 4f electrons in the core."], "values": {"unscreened_plasma_energy_of_free_electrons_eV": 1.89, "least_unscreened_plasma_energy_over_polarisations_eV": 1.7, "polarisation_of_plasmon_and_onset": "across c", "lowest_plasmon_eV": 13.42, "interband_onset_eV": null, "reflectance_percent": {"450 nm": 39, "550 nm": 49, "633 nm": 54, "650 nm": 54}, "permittivity_at_633_nm": {"ε1": 2.2, "ε2": 24}, "interband_ε2": {"0.5 eV": 15, "0.75 eV": 10, "1 eV": 15, "1.25 eV": 16, "1.5 eV": 19, "2 eV": 23, "3 eV": 10, "5 eV": 9.7}, "colour_CIELAB": {"L*": 76, "a*": 1, "b*": 11, "C*": 11}, "sunlight_absorbed_by_an_opaque_piece_percent": 53, "daylight_through_a_10_nm_film_percent": 28, "width_of_hyperbolic_range_eV": 0.0, "absorption_of_a_small_sphere_in_water_um2_per_um3": {"400 to 700 nm": 18, "700 to 1350 nm": 4.0}, "mean_interband_ε2_from_800_to_2500_nm": 14}, "structure": {"cell": {"a": 9.292, "c": 7.298}, "sites": [["Li", "2b", "1/3", "2/3", 0], ["Li", "6c", 0.1668, 0.8332, 0.3822], ["Ho", "2a", 0, 0, 0.1733], ["Ho", "6c", 0.4883, 0.5117, 0.6794], ["Sn", "2b", "1/3", "2/3", 0.4143], ["Sn", "6c", 0.1667, 0.8333, 0.9431]], "relaxed_in": "r²SCAN", "starting_structure": "a calculated one from the Materials Project"}, "ground_state": {"method": "r²SCAN", "program": "our DFT code", "energy_above_hull_meV_per_atom": 0, "magnetic_order_without_4f_moments": "none"}, "notes_on_the_results": {"notes": ["The free electrons' plasma energy is 1.89 eV (2.0 across c and 1.7 along c). The plasmon is given for light polarised across c, where the crystal conducts best. That polarisation's ε₁ first rises through zero at 0.59 eV, but with an ε₂ of 11 that is too damped to count as a plasmon. The lowest zero that is sharp, or has little loss, is the plasmon at 13.42 eV.", "Up to 8 eV, the mean ε₂ of the transitions between bands has local peaks of 25 at 1.8 eV and 11 at 4.4 eV. For light polarised across c, the ε₂ of the transitions between bands is already over 1 at 0.3 eV, the lowest energy that is looked at, so no onset is given. A clear window, in which it stays under 1 just above the plasmon, is looked for only where the plasmon lies under 5 eV.", "At 633 nm, by axis, ε is 2.1 + 18i across c and 2.4 + 38i along c. Depending on the polarisation, it reflects 50% across c and 63% along c, a contrast of 13 points.", "The absorption of a small sphere of it in water has no strong, clear peak between 0.5 and 5 eV, but rises to 52 μm² per μm³ by 5 eV. The sphere's plasmon needs ε₁ near −3.5 and a small ε₂.", "From 1.99 eV to 2.78 eV, ε₁ is negative for one polarisation and positive for another, and that is the widest of several such stretches. But to count as hyperbolic it has to be larger in size than ε₂ in both, and no such range is 0.05 eV wide. Within that stretch it comes nearest at 2.63 eV, where ε is 1.6 + 10i across c and −1.8 + 11i along c."]}, "run_times": {"this_property": ["Our DFT code, r²SCAN single point with independent-particle optics (24 atoms, 150 k-points, 306 bands, k·p interpolation between the k-points): 99 s on 16 vCPUs (AMD EPYC)."]}}